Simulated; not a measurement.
{"formula": "Pd15AgSn4", "space_group": "P4/mmm", "property": "Mössbauer parameters", "of": {"nucleus": "119Sn"}, "method": {"name": "r²SCAN", "program": "dft", "known_error": "In our tests its isomer shifts missed 27 measured ones by 0.12 mm/s on average, and its splittings were typically a quarter off, and too large for tin(II)."}, "notes": ["The parameters are for atoms at rest. Velocities are for the γ ray of 23.87 keV. The splitting has the sign of eQVzz, for the excited level's tabulated quadrupole moment Q of −132 mb (Stone, IAEA, INDC(NDS)-0833, 2021). A site's number counts its element's sites in the structure's order.", "The isomer shift is against CaSnO₃ or SnO₂, from the density at the nucleus by a straight line that is fitted to the measured shifts of 27 sites. How well it ranks similar crystals hasn't been tested.", "Spin–orbit coupling is left out, which can move the gradients at and beside Sn. In our tests it moved some heavy elements' by next to nothing, and Bi's in Bi₂Se₃ by over half."], "caution": "Some of these results are doubtful; see the notes after them.", "values": {"sites": {"Sn1": {"isomer_shift_mm_per_s": 1.6, "quadrupole_splitting_mm_per_s": 0.17, "Vzz_1e21_V_per_m2": -2.08, "asymmetry": 0, "Vzz_axis": "along c"}, "Sn2": {"isomer_shift_mm_per_s": 1.7, "quadrupole_splitting_mm_per_s": 0.02}}, "mean_isomer_shift_mm_per_s": 1.65}, "structure": {"cell": {"a": 4.005, "c": 19.849}, "sites": [["Pd", "1a", 0, 0, 0], ["Pd", "2e", 0, 0.5, 0.5], ["Pd", "2g", 0, 0, 0.1998], ["Pd", "2g", 0, 0, 0.3995], ["Pd", "4i", 0, 0.5, 0.0998], ["Pd", "4i", 0, 0.5, 0.2988], ["Ag", "1c", 0.5, 0.5, 0], ["Sn", "2h", 0.5, 0.5, 0.1963], ["Sn", "2h", 0.5, 0.5, 0.399]], "relaxed_in": "r²SCAN", "starting_structure": "a calculated one from the Alexandria database"}, "ground_state": {"method": "r²SCAN", "program": "dft", "energy_above_hull_meV_per_atom": 19, "magnetic_order": "none"}, "notes_on_the_results": {"notes": ["At Sn2, a coarser mesh of k-points changes the quadrupole splitting by 0.01 mm/s.", "So its gradient, in 10²¹ V/m², isn't given as a value: Vzz = −0.188 along c and η = 0.", "By Löwdin's projections, Sn1's valence shell holds 1.38 s and 2.49 p electrons, of which the p orbital along the axis of Vzz holds 0.85 electrons, and the two across it 0.82 each on average; Sn2's valence shell holds 1.42 s and 2.47 p electrons, of which the p orbital along the axis of Vzz holds 0.82 electrons, and the two across it 0.82 each on average. These counts move charge from anions to cations, so they compare only between sites with like neighbours, and to about 0.03 electron. In our tests an imbalance of under 0.2 electron followed the gradient poorly. In a few test crystals an s electron was worth about +3.6 mm/s of shift, and a p electron −0.4."]}, "run_times": {"this_property": ["r²SCAN single point with electric field gradients, 2 runs (20 atoms): 13 s (288 k-points) and 26 s (576 k-points) on 16 vCPUs (AMD EPYC).", "r²SCAN single point (20 atoms, 676 k-points): 73 s on 16 vCPUs (Intel Xeon).", "Together these used 30 vCPU-minutes."]}}